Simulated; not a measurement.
{"formula": "AsS2", "space_group": "C2", "property": "spin–orbit splittings at the band edges", "method": {"name": "r²SCAN with spin–orbit coupling", "program": "dft", "known_error": "In our tests on 11 semiconductors with no atom heavier than tellurium, r²SCAN's split-off energies were typically 5% under the measured ones (in Carrier and Wei, arXiv:cond-mat/0403409), while its gaps are usually too narrow, and its spin splittings have had only one test against measurement (Sakano et al., arXiv:1205.3005)."}, "notes": ["The bands, and so the gap, were made self-consistent with spin–orbit coupling, with no atom moved.", "Coordinates of k are in the reciprocal axes of the conventional cell.", "The remaining notes are on the crystal's structure and ground state.", "The gap in r²SCAN+rVV10 is typically 20 to 30% too narrow, by our tests."], "structure": {"cell": {"a": 14.36, "b": 4.114, "c": 11.344, "beta": 122.79}, "sites": [["As", "4c", 0.1321, 0, 0.4415], ["As", "4c", 0.1837, 0.9013, 0.0598], ["S", "4c", 0.031, 0.2404, 0.9368], ["S", "4c", 0.0848, 0.3411, 0.5635], ["S", "4c", 0.1711, 0.7656, 0.8589], ["S", "4c", 0.207, 0.3655, 0.3583]], "relaxed_in": "r²SCAN+rVV10", "starting_structure": "a calculated one from the Open Quantum Materials Database"}, "values": {"r²SCAN_gap_without_the_coupling_eV": 1.89, "r²SCAN_gap_with_the_coupling_eV": 1.86, "valence_top_at": "near k = (1, 0.25, 0)", "conduction_bottom_at": "near k = (0.83, 0, −0.42)", "valence_spin_splitting_meV": 4, "conduction_spin_splitting_meV": 33, "conduction_spin_splitting_coefficient_α_eV_Å": 0.28}, "ground_state": {"method": "r²SCAN+rVV10", "program": "dft", "energy_above_hull_meV_per_atom": 16, "magnetic_order": "none"}, "notes_on_the_results": {"notes": ["Without the coupling, neither edge is a threefold level that lies clear of the other bands, so no split-off energy is given.", "Spins at the valence edge: the band's two branches lie 4.5 meV apart. The edge is a valley away from the k-points at which time reversal makes them meet, so it has no linear coefficient.", "Spins at the conduction edge: the band's two branches lie 33 meV apart. The edge lies 0.073 Å⁻¹ from the zone-boundary point k = (1, 0, −0.5), where time reversal makes them meet, and 12 meV lower than the band there. Near that point they part by 2αk, with a linear coefficient α of 0.28 eV Å roughly along [1 0 0], 0.07 roughly along [1 0 2], and next to nothing at right angles to both. The spins keep mostly to one axis, along [1 0 1]. Their component along it makes up 95% of their squared length, with each direction of k weighted by its splitting squared. By the same measure, Rashba's pattern makes up 44%."]}, "run_times": {"this_property": ["r²SCAN single point, 2 runs (12 atoms): 11 s (36 k-points) and 19 s (144 k-points) on 4 vCPUs (AMD EPYC).", "r²SCAN single point with band energies (12 atoms, 36 k-points, bands at 88 k-points): 11 s on 16 vCPUs (AMD EPYC).", "r²SCAN single point with band energies (12 atoms, 36 k-points, bands at 39 k-points): 18 s on 4 vCPUs (AMD EPYC).", "r²SCAN+SOC single point with band energies (12 atoms, 36 k-points, with a search for the band edges over many further k-points): 38 s on 16 vCPUs (AMD EPYC).", "Together these used 16 vCPU-minutes."]}}